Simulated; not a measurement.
{"formula": "Ti4C3N", "space_group": "Pm-3m", "property": "core-level shift in X-ray photoemission", "of": {"line": "N 1s", "reference": "TiN, in space group 225"}, "method": {"name": "r²SCAN without spin–orbit coupling, with a core electron lifted to the Fermi level on one atom in a supercell of 64 atoms, and the valence electrons relaxed (ΔSCF). Our own script subtracts the reference crystal's result", "program": "VASP 6.6.1", "known_error": "In our tests on 43 lines of metals it missed the measured shifts by 0.3 eV on average, and Pd's and Pt's in intermetallics were about 0.6 too high."}, "notes": ["A positive shift is a higher binding energy than the reference's. The initial-state part is from the level's depth in the ground state, and the screening part is positive where the hole is screened less well than in the reference. Satellites, vibrations and surfaces are left out.", "The level's depth is from the crystal's own cell, and the screening part from two runs of the supercell with the same settings, with the hole and without. There the hole's atom is a species of its own, and the others may have softer PAW files.", "The reference was calculated at its measured structure."], "structure": {"cell": {"a": 4.301}, "sites": [["Ti", "1a", 0, 0, 0], ["Ti", "3c", 0, 0.5, 0.5], ["C", "3d", 0.5, 0, 0], ["N", "1b", 0.5, 0.5, 0.5]], "relaxed_in": "r²SCAN", "starting_structure": "an ordered model of a disordered alloy, made by putting other elements into a structure from the Materials Project or the Crystallography Open Database and relaxing it with the learned potential PET-OMat"}, "values": {"binding_energy_from_the_fermi_level_eV": 396.66, "binding_energy_shift_eV": -0.51, "initial_state_part_eV": -0.44, "screening_part_eV": -0.06, "counted_from": "the Fermi level", "reference_counted_from": "the Fermi level"}, "ground_state": {"method": "r²SCAN", "program": "our DFT code", "energy_above_hull_meV_per_atom": 0, "magnetic_order": "none"}, "run_times": {"this_property": ["VASP, r²SCAN ground state with its core levels, 2 runs: 35 s (8 atoms, 1,024 k-points) and 46 s (2 atoms, 22×22×22 k-mesh) on 16 vCPUs (AMD EPYC).", "VASP, r²SCAN ΔSCF core-level binding energy from a ground state and a core-hole run, 2 runs: 5.7 min (64 atoms, 54 k-points) and 6.1 min (54 atoms, 4×4×4 k-mesh) on 16 vCPUs.", "Together these used 3.5 vCPU-hours.", "Its runs, timed or not, include those on its reference."]}}